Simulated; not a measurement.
{"formula": "Eu2H3Cl", "space_group": "P-3m1", "property": "phonon spectrum", "method": {"name": "harmonic phonons by finite displacements in r²SCAN", "program": "The DFT code for the forces and phonopy 4.13 for the interpolation, with our own scripts for the force constants and sums", "known_error": "In our tests of r²SCAN on magnetic insulators, mostly with a U, the highest optical frequency at Γ, without any longitudinal shift, was typically 1% from the measured one and at worst 35% (17 crystals), and the entropy, which lacks the spins' part, up to 22% too low (4)."}, "notes": ["The force constants are from frozen waves at 4 distinct wavevectors, on a superlattice that is at least 8 Å across.", "On a superlattice under 10 Å across the displacements may be off by 5% or more, since it has few of the long waves on which they rest.", "The sums over the modes are given whether or not the crystal survives to each temperature, and leave out anharmonicity, thermal expansion and the spins' part.", "An instability between the calculated wavevectors could be missed, as could a weak one to a uniform strain.", "The Debye temperature is that of a Debye spectrum with the same mean frequency, and can lie far from the usual one, which rests on the sound waves.", "The dispersion's lines are in the reciprocal axes of the conventional cell, and run from Γ up to the wave that doubles the primitive cell. A point with * is interpolated, which is least sure for the lowest branches, and can make a real mode imaginary. On a superlattice under 10 Å across, a low mode with * can be off by half or more, as one was in our test of HfVGe. Without the LO–TO splitting, its longitudinal modes may be too low at ζ = 0, and any interpolated point is less sure.", "The remaining notes are on the crystal's structure and ground state.", "r²SCAN can make the volume of a compound of divalent Eu 5% too small.", "r²SCAN puts europium's filled 4f states too high, so the real gap may be much wider than r²SCAN's.", "r²SCAN can choose the wrong magnetic order, or give one to a crystal that really has none."], "caution": "Some of these results are doubtful; see the notes after them.", "structure": {"cell": {"a": 4.021, "c": 6.755}, "sites": [["Eu", "2d", "1/3", "2/3", 0.2007], ["H", "1a", 0, 0, 0], ["H", "2d", "1/3", "2/3", 0.8457], ["Cl", "1b", 0, 0, 0.5]], "relaxed_in": "r²SCAN", "starting_structure": "a calculated one from the Materials Project"}, "values": {"has_imaginary_modes": false, "highest_frequency_cm-1": 1089, "optical_frequencies_at_gamma_cm-1": [76, 76, 126, 129, 129, 171, 518, 518, 707, 815, 816, 1038, 1038, 1073, 1073], "frequencies_at_zone_boundary_cm-1": {"A": [43, 43, 60, 60, 65, 105, 131, 131, 199, 520, 520, 728, 813, 894, 1036, 1036, 1075, 1075], "L": [64, 66, 78, 86, 109, 130, 133, 148, 169, 593, 602, 632, 805, 876, 1026, 1058, 1074, 1085], "M": [69, 75, 83, 86, 99, 134, 135, 147, 168, 593, 595, 627, 809, 871, 1026, 1058, 1078, 1078]}, "dispersion_cm-1": {"(ζ, 0, 0)": {"ζ = 0": [0, 0, 0, 76, 76, 126, 129, 129, 171, 518, 518, 707, 815, 816, 1038, 1038, 1073, 1073], "ζ = 1/8*": [24, 26, 44, 76, 83, 120, 130, 136, 170, 531, 546, 692, 816, 819, 1033, 1040, 1074, 1076], "ζ = 1/4*": [45, 50, 75, 75, 102, 112, 132, 143, 169, 559, 594, 654, 814, 834, 1025, 1046, 1071, 1084], "ζ = 3/8*": [62, 70, 76, 88, 101, 125, 133, 147, 168, 583, 610, 623, 811, 860, 1024, 1060, 1063, 1087], "ζ = 1/2": [69, 75, 83, 86, 99, 134, 135, 147, 168, 593, 595, 627, 809, 871, 1026, 1058, 1078, 1078]}, "(ζ, ζ, 0)": {"ζ = 0": [0, 0, 0, 76, 76, 126, 129, 129, 171, 518, 518, 707, 815, 816, 1038, 1038, 1073, 1073], "ζ = 1/6*": [46, 63, 71, 97, 98, 110, 133, 145, 168, 572, 603, 641, 814, 838, 1032, 1043, 1070, 1085], "ζ = 1/4*": [62, 77, 85, 98, 109, 120, 138, 147, 166, 603, 605, 622, 814, 845, 1049, 1055, 1059, 1087], "ζ = 1/3*": [68, 80, 80, 111, 111, 120, 144, 144, 165, 592, 622, 622, 827, 827, 1052, 1055, 1077, 1077], "ζ = 1/2": [69, 75, 83, 86, 99, 134, 135, 147, 168, 593, 595, 627, 809, 871, 1026, 1058, 1078, 1078]}, "(0, 0, ζ)": {"ζ = 0": [0, 0, 0, 76, 76, 126, 129, 129, 171, 518, 518, 707, 815, 816, 1038, 1038, 1073, 1073], "ζ = 1/8*": [13, 13, 23, 75, 75, 123, 130, 130, 176, 519, 519, 709, 808, 836, 1038, 1038, 1074, 1074], "ζ = 1/4*": [26, 26, 44, 71, 71, 116, 130, 130, 186, 519, 519, 716, 808, 862, 1037, 1037, 1074, 1074], "ζ = 3/8*": [38, 38, 59, 64, 64, 108, 130, 130, 195, 520, 520, 724, 811, 885, 1037, 1037, 1074, 1074], "ζ = 1/2": [43, 43, 60, 60, 65, 105, 131, 131, 199, 520, 520, 728, 813, 894, 1036, 1036, 1075, 1075]}}, "density_of_states": {"bin_width_cm-1": 100, "percent_of_modes": [24, 26, 0, 0, 0, 7, 9, 0, 11, 0, 22]}, "mean_frequency_cm-1": 482, "mean_frequency_by_element_cm-1": {"Eu": 89, "H": 856, "Cl": 146}, "debye_temperature_of_the_mean_frequency_K": 925, "widest_gap_cm-1": 319, "branch_groups": [{"branches": 8, "range_cm-1": [0, 148], "kinetic_energy_percent": {"Eu": 74, "Cl": 26}}, {"branches": 1, "range_cm-1": [165, 199], "kinetic_energy_percent": {"Cl": 94}}, {"branches": 3, "range_cm-1": [518, 728], "kinetic_energy_percent": {"H": 99}}, {"branches": 2, "range_cm-1": [805, 894], "kinetic_energy_percent": {"H": 100}}, {"branches": 4, "range_cm-1": [1024, 1089], "kinetic_energy_percent": {"H": 100}}], "zero_point_energy_meV_per_atom": 89.6, "vibrational_free_energy_meV_per_atom": {"50 K": 89, "100 K": 86, "200 K": 71, "298 K": 50, "600 K": -45, "1000 K": -221}, "vibrational_entropy_J_per_K_mol_atoms": {"50 K": 3.6, "100 K": 9.4, "200 K": 17.5, "298 K": 23.4, "600 K": 36.5, "1000 K": 47.9}, "isochoric_heat_capacity_J_per_K_mol_atoms": {"50 K": 6.3, "100 K": 10.2, "200 K": 13.3, "298 K": 16.0, "600 K": 21.2, "1000 K": 23.4}, "isochoric_specific_heat_at_298_K_J_per_g_K": 0.281, "mean_on_site_force_constant_N_per_m": {"Eu": 94, "H": 46, "Cl": 47}, "rms_displacement_along_one_axis_at_298_K_Å": {"Eu": 0.098, "H": 0.167, "Cl": 0.115}, "rms_displacement_along_one_axis_at_0_K_Å": {"Eu": 0.038, "H": 0.146, "Cl": 0.059}, "rms_displacement_by_axis_at_298_K_Å": {"Eu": {"c": 0.097, "perpendicular to c": 0.099}, "H": {"c": 0.175, "perpendicular to c": 0.163}, "Cl": {"c": 0.1, "perpendicular to c": 0.121}}}, "ground_state": {"method": "r²SCAN", "program": "dft", "energy_above_hull_meV_per_atom": 10, "magnetic_order": "ferromagnetic", "kind_of_order_is_decided_in_this_method": false}, "notes_on_the_results": {"notes": ["With so small a gap the electrons are smeared by 0.15 eV, as a metal's are, which can put some of them across it.", "The band gap in r²SCAN is too small for Born charges, so the LO–TO splitting is left out near Γ, and the top of each band of modes may be too low. So may the highest frequency, and any gap between the bands may be too wide or not be real.", "The zone's boundary is listed only where a wave doubles the cell. The softest mode there has 99% of its kinetic energy on Eu, and moves the atoms mostly perpendicular to c.", "The forces are those of its calculated ferromagnetic order at 0 K.", "The remaining notes are on the crystal's structure and ground state.", "The magnetic order is undecided, since the lowest states are too close to rank with confidence.", "The gap depends on the order: in r²SCAN and on the same k-points, another state, with opposed spins and no net moment, has a gap that is 0.19 eV wider."]}, "run_times": {"this_property": ["r²SCAN single point, 26 runs (spin-polarised): from 24 s (6 atoms, 864 k-points) to 59 s (12 atoms, 432 k-points) on 16 vCPUs (AMD EPYC), summing to 18 min.", "phonopy, phonon spectrum and thermal properties from given force constants (6 atoms): 2 s on 4 vCPUs (AMD EPYC).", "phonopy, phonon density of states from given force constants (6 atoms): 2 s on 4 vCPUs (AMD EPYC).", "phonopy, phonon dispersion from given force constants (6 atoms): 2 s on 4 vCPUs (AMD EPYC).", "Together these used 4.8 vCPU-hours."]}}